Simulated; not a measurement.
{"formula": "La6Fe2Zn", "space_group": "Immm", "property": "magnetic ground state among collinear orders", "method": {"name": "r²SCAN", "program": "dft", "known_error": "On metals of V to Ni other than oxides and halides in our tests, it told rightly whether a magnet has a net moment or is an antiferromagnet in 82 of 96, made strong magnets' net moments 14% too large on average, and gave moments to 13 of 22 that have no magnetic order. Its competing phases and elements may have used any of our builds. Put on one zero, their energies agreed within 0.13 meV per atom in nine of ten, but about one magnetic run in fifty ended in another state."}, "notes": ["The moments are spins alone, and a site's is that within a sphere whose radius is about 0.4 of its atom's shortest bond.", "A label such as La1 counts that element's sites, in the structure's order.", "The polarisation is averaged over about 0.1 eV.", "Moments that are too large can reverse the polarisation's sign, as they do in iron.", "r²SCAN puts the magnetic metals Cr, Fe and Co too low in energy beside many of their compounds, so one that has been made can seem unstable, most of all where that element is among its competing phases.", "In our tests r²SCAN made most magnetic metals' net moments too large, a few by over half. A weak moment can be several times too large, and even a large one may not be real."], "caution": "Some of these results are doubtful; see the notes after them.", "values": {"magnetic_order": "ferrimagnetic", "kind_of_order_is_decided_in_this_method": true, "net_moment_μB_per_formula_unit": 0.16, "magnetisation_T": 0.007, "site_moments_μB": {"La1": -0.03, "La2": -0.09, "La3": 0.13, "Fe1": 2.6, "Fe2": -2.47, "Zn1": 0.06, "Zn2": -0.09}, "spin_polarisation_at_fermi_level_percent": 6, "list_of_orders": [{"order": "the ground state's order (spins opposed in none of the Fe2–Fe2 pairs at 2.27 Å, none of the Fe1–Fe1 pairs at 2.45 Å, all of the Fe1–Fe2 pairs at 4.31 Å and all at 6.37 Å)", "energy_meV_per_magnetic_atom": -92}, {"order": "spins opposed in none of the Fe2–Fe2 pairs at 2.27 Å, none of the Fe1–Fe1 pairs at 2.45 Å, all of the Fe1–Fe2 pairs at 4.31 Å and half at 6.37 Å", "energy_meV_per_magnetic_atom": -44}, {"order": "spins opposed in none of the Fe2–Fe2 pairs at 2.27 Å, none of the Fe1–Fe1 pairs at 2.45 Å, none of the Fe1–Fe2 pairs at 4.31 Å and all at 6.37 Å", "energy_meV_per_magnetic_atom": -30}, {"order": "parallel spins", "energy_meV_per_magnetic_atom": 0}, {"order": "spins opposed in all of the Fe2–Fe2 pairs at 2.27 Å, none of the Fe1–Fe1 pairs at 2.45 Å, none of the Fe1–Fe2 pairs at 4.31 Å and half at 6.37 Å", "energy_meV_per_magnetic_atom": 120}]}, "structure": {"cell": {"a": 10.033, "b": 9.974, "c": 10.542}, "sites": [["La", "8l", 0, 0.3025, 0.2362], ["La", "8m", 0.1955, 0, 0.1829], ["La", "8n", 0.2769, 0.3191, 0], ["Fe", "4g", 0, 0.1229, 0], ["Fe", "4i", 0, 0, 0.3921], ["Zn", "2b", 0, 0.5, 0.5], ["Zn", "2d", 0.5, 0, 0.5]], "relaxed_in": "r²SCAN", "starting_structure": "a calculated one from the Alexandria database"}, "ground_state": {"method": "r²SCAN", "program": "dft", "energy_above_hull_meV_per_atom": 102}, "notes_on_the_results": {"notes": ["By their coarse meshes of k-points, the list's energies can be several meV off.", "Spins are parallel out to 2.45 Å, and opposed in all of the Fe1–Fe2 pairs at 4.31 Å.", "This is the lowest state found from 21 collinear starts. The list's distances and energies, per Fe, are from rougher runs with fewer k-points, on one structure close to the final one. With the two compared states relaxed and with the full k-points, this state lies 69 meV per Fe below parallel spins. The list leaves out further states, from +101 up."]}}